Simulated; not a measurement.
{"formula": "Na2TlLaCl6", "space_group": "R3", "property": "band gap", "method": {"name": "HSE06, without phonons or spin–orbit coupling, but for the values that name the coupling", "program": "dft", "known_error": "In our tests on ten halides of Tl or Pb, HSE06 without spin–orbit coupling missed the measured gap by 0.3 eV on average, either way."}, "notes": ["The change that spin–orbit coupling makes to the gap is from HSE06 made self-consistent with it.", "In our tests on five halides of Tl or Pb, HSE06's gap with the coupling was 0.4 to 1.0 eV narrower than the measured one.", "Coordinates of k are in the reciprocal axes of the conventional cell."], "values": {"band_gap_eV": 5.45, "gap_type": "direct", "valence_top_at": "zone-boundary point k = (0, 0, 1.5)", "conduction_bottom_at": "zone-boundary point k = (0, 0, 1.5)", "least_direct_gap_eV": 5.45, "band_gap_with_spin_orbit_eV": 5.16, "least_direct_gap_with_spin_orbit_eV": 5.16}, "structure": {"cell": {"a": 7.224, "c": 18.984}, "sites": [["Na", "3a", 0, 0, 0], ["Na", "3a", 0, 0, 0.488], ["Tl", "3a", 0, 0, 0.2116], ["La", "3a", 0, 0, 0.6897], ["Cl", "9b", 0.0124, 0.3559, 0.753], ["Cl", "9b", 0.0183, 0.5967, 0.2563]], "relaxed_in": "r²SCAN+rVV10", "starting_structure": "a calculated one from the Alexandria database"}, "ground_state": {"method": "r²SCAN+rVV10", "program": "dft", "energy_above_hull_meV_per_atom": 71, "band_gap_eV": 4.29, "band_gap_with_spin_orbit_eV": 4.17, "magnetic_order": "none"}, "run_times": {"this_property": ["HSE06 single point with band energies, 2 runs (10 atoms): 20 s (16 k-points, bands at 2 k-points) and 34 s (25 k-points, bands at 3 k-points) on 16 vCPUs (Intel Xeon).", "HSE06+SOC single point with band energies (10 atoms, 16 k-points, bands at 2 k-points): 3.6 min on 16 vCPUs (Intel Xeon).", "Together these used 72 vCPU-minutes."]}}